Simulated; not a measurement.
{"formula": "NaCo2O4", "space_group": "Pmmn", "property": "a calculation that gave no result", "of": {"calculation": "the electrons' response", "settings": {"functional": "hse06"}}, "method": {"name": "the electrons' response in HSE06, for the crystal as relaxed in r²SCAN+U (U = 2.3 eV on Co)", "program": "dft"}, "notes": ["The remaining notes are on the crystal's structure and ground state.", "In our tests on oxides, the gap in r²SCAN with a U missed measured ones by 0.5 eV on average, and was about as often too wide as too narrow.", "r²SCAN+U can choose the wrong magnetic order, or give one to a crystal that really has none."], "structure": {"origin_choice": 2, "cell": {"a": 5.625, "b": 11.051, "c": 4.845}, "sites": [["Na", "2a", 0.25, 0.25, 0.1551], ["Na", "2b", 0.25, 0.75, 0.4821], ["Co", "4c", 0, 0, 0], ["Co", "4e", 0.25, 0.0026, 0.5015], ["O", "4e", 0.25, 0.0882, 0.8401], ["O", "4e", 0.25, 0.5857, 0.1667], ["O", "8g", 0.0014, 0.5892, 0.6708]], "relaxed_in": "r²SCAN+U (U = 2.3 eV on Co)", "starting_structure": "a calculated one from the Materials Project"}, "ground_state": {"method": "r²SCAN+U", "program": "dft", "energy_above_hull_meV_per_atom": 0, "magnetic_order": "antiferromagnetic"}, "notes_on_the_results": {"notes": ["It was stopped before it finished."]}, "run_times": {"this_calculation": ["HSE06 single point, with its SCF unconverged (56 atoms, 16 k-points, spin-polarised): 25 min on 16 vCPUs (Intel Xeon).", "HSE06 single point, unfinished (56 atoms, 16 k-points, spin-polarised): 5.0 h on 16 vCPUs (Intel Xeon).", "Together these used 87 vCPU-hours."]}}